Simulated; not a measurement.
{"material": "amorphous Al₇₀Si₃₀ oxynitride with 39% N", "nominal_atomic_percent": {"Al": 29.4, "N": 22.62, "O": 35.38, "Si": 12.6}, "how_its_cells_were_made": "The learned potential PET-MAD-S 1.6 cooled 6 melts of about 100 atoms (starting temperature 3800 to 4200 K) at 83 to 91 K/ps, with its pressure corrected to DFT's, to 45% of their starting temperature, and then to 300 K in a few ps. VASP, in r²SCAN+rVV10 without spin, then relaxed each glass's atoms and volume at 0 K. Springs kept the hot anions from pairing. So fast a quench leaves more disorder than a real glass has, and the composition may really crystallise or unmix.", "cell": "Number 1 of 6. One cell's values scatter about the glass's.", "atoms_in_the_cell": {"Al": 29, "N": 23, "O": 35, "Si": 13}, "structure": {"method": "A learned potential's quench, last relaxed in r²SCAN+rVV10 by our DFT code.", "cubic_cell_side_angstrom": 10.447, "positions_angstrom": {"Al": [[1.37, 2.96, 9.04], [0.63, 2.03, 3.5], [5.17, 9.35, 4.9], [9.97, 3.33, 6.45], [4.24, 7.9, 9.75], [2.73, 8.62, 4.26], [8.49, 10.07, 9.3], [7.84, 7.82, 5.6], [0.42, 8.11, 6.67], [3.16, 2.96, 2.82], [9.77, 7.49, 0.76], [6.85, 4.32, 6.59], [10.22, 7.49, 3.83], [1.02, 4.44, 0.99], [9.91, 1.59, 0.85], [8.49, 5.12, 4.46], [3.28, 1.56, 7.77], [5.3, 7.27, 2.52], [1.29, 9.26, 9.44], [3.64, 1.02, 4.89], [7.82, 2.12, 3.44], [9.4, 10.28, 4.79], [3.31, 9.22, 7.27], [9.16, 4.36, 10.29], [6.39, 5.1, 9.81], [3.66, 4.96, 9.25], [5.9, 7.46, 7.78], [5.83, 0.01, 8.79], [3.83, 4.01, 5.68]], "N": [[10.19, 5.7, 0.62], [1.56, 3.87, 2.66], [8.18, 1.13, 5.05], [7.45, 0.12, 7.87], [2.92, 9.19, 10.15], [7.31, 3.81, 3.92], [8.71, 4.62, 6.33], [9.12, 7.45, 6.93], [3.41, 9.74, 5.56], [6.02, 8.63, 9.44], [7.53, 3.66, 10.33], [2.2, 4.94, 5.28], [5.76, 1.49, 9.88], [6.82, 1.59, 1.97], [10.34, 8.29, 2.23], [4.08, 2.1, 1.57], [1.93, 4.98, 9.82], [10.15, 5.68, 3.94], [2.39, 9.36, 2.61], [1.51, 1.4, 7.93], [6.91, 5.79, 7.87], [0.14, 3.04, 10.42], [5.17, 0.55, 3.99]], "O": [[4.82, 10.04, 1.5], [8.45, 1.04, 10.43], [1.64, 8.94, 7.71], [0.21, 3.17, 4.83], [4.46, 8.01, 3.92], [6.25, 8.46, 6.15], [4.36, 3.56, 3.95], [0.47, 7.69, 9.76], [7.32, 6.4, 0.11], [9.42, 1.83, 7.27], [5.39, 5.58, 2.8], [4.83, 6.24, 9.48], [6.67, 8.13, 1.85], [10.19, 10.17, 8.88], [3.39, 4.72, 7.48], [9.58, 5.4, 8.75], [4.11, 7.62, 1.21], [4.27, 0.14, 7.96], [1.19, 6.42, 7.65], [2.37, 1.73, 3.87], [0.56, 0.21, 0.98], [1.17, 7.95, 4.97], [7.42, 6.46, 4.64], [0.25, 0.21, 3.62], [6.77, 2.62, 6.95], [10.34, 10.03, 6.3], [8.51, 8.64, 10.42], [3.21, 2.5, 9.32], [8.94, 8.64, 4.49], [4.14, 7.81, 7.8], [3.72, 2.28, 6.22], [4.88, 4.01, 10.14], [9.53, 2.16, 2.52], [0.89, 3.88, 7.46], [5.44, 4.81, 5.6]], "Si": [[8.63, 5.94, 7.47], [1.87, 5.12, 6.92], [0.15, 0.61, 7.53], [7.12, 2.06, 0.33], [5.79, 4.51, 3.91], [3.46, 9.18, 1.32], [0.76, 9.7, 2.3], [7.0, 7.97, 0.29], [5.28, 0.94, 2.33], [0.97, 4.62, 4.12], [0.61, 6.07, 9.41], [4.48, 2.42, 10.42], [7.74, 1.34, 6.71]]}}, "density": {"method": "The volume that VASP's r²SCAN+rVV10 gave after the learned potential's quench.", "known_error": "It was 4% from the measured density (root mean square) in 45 oxide glasses and dense films.", "g_per_cm3": 2.96}, "thermal_conductivity": {"method": "Calculated by the harmonic theory of Allen and Feldman, in r²SCAN+rVV10 without spin, by our plane-wave PAW DFT code. That relaxed the cell's atoms again at its volume, to 0.003 eV/Å, and found its force constants by perturbation theory, at 500 eV and Γ. They were interpolated to 4×4×4 wavevectors, with the long-ranged forces of the Born charges. A mode's diffusivity sums its couplings to the others by the heat flux, and we gave that sum's delta function a Gaussian's standard deviation of 1.6 meV, which is four spacings of the lower half of the modes. The modes have Bose–Einstein statistics, and the structure is frozen at every temperature. Anharmonicity, the long free paths of sound waves, any electrons' heat and a film's interfaces are left out.", "known_error": "It usually reads low, and it failed its check on films. For about 55 bulk oxide glasses at room temperature, it gave a median 0.8 of the measured value, and 0.65 to 1.1 for eight in ten. About a quarter of those were measured as diffusivities, which we multiplied by our own heat capacities. For 19 oxide and nitride films the median was 0.8 too, but that range was 0.5 to 1.6, and it predicted the changes between one laboratory's films no better than assuming none. In–Zn and In–Ga–Zn oxides read 0.45 to 0.75, and no oxide of Hf or Zr could be checked. Other temperatures are nearly unchecked, and the cold values can be much lower still, as Si₃N₄'s was at 100 K.", "cautions": ["Some of these results are doubtful; see the notes after them."], "at_300_k_w_per_m_k": 1.38, "along_x_y_and_z_at_300_k_w_per_m_k": [1.49, 1.34, 1.31], "by_temperature_w_per_m_k": {"100 K": 0.529, "150 K": 0.841, "200 K": 1.08, "250 K": 1.25, "300 K": 1.38, "400 K": 1.55, "500 K": 1.65, "600 K": 1.71}, "notes_on_the_results": {"cautions": ["In this cell, halving or doubling the Gaussian changes the value at 100 K by 13%."]}}, "dielectric_response": {"method": "Perturbation theory in r²SCAN+rVV10 by our DFT code, on a shifted 2×2×2 mesh, with the ions' part from the harmonic modes at Γ. One soft mode can dominate that part in a cell.", "known_error": "These weren't themselves checked against measurements. In 356 oxide cells both constants were a median 2% above those of a method in VASP, whose static constant erred by about 25% against measured oxides. That one was 1.6 to 1.8 times too high for five of nine films with much La or Zr, and only 0.4 to 0.6 of the four highest measured constants, those of Nb₂O₅, SrTa₂O₆, LaLuO₃ and a bismuth borate.", "electronic_dielectric_constant": 3.22, "static_dielectric_constant": 7.74, "mean_born_charges_e": {"Al": 2.72, "N": -2.22, "O": -1.95, "Si": 3.09}}, "run_times": ["r²SCAN+rVV10 relaxation, perturbation theory with a field and Allen–Feldman sums in our DFT code (100 atoms): 381 s on 16 vCPUs (AMD EPYC)."]}